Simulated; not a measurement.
{"formula": "LaY2Au2Zn2Si4", "space_group": "Immm", "property": "optical response and colour of a metal", "method": {"name": "r²SCAN", "program": "dft", "known_error": "In our tests on 21 metals, its reflectance near 633 nm missed the measured one by 4 percentage points in the median, but by 19 to 28 in copper, TiN and AuAl₂, and in an earlier test by 38 in VN."}, "notes": ["The spectrum is that of independent particles, without local fields or spin–orbit coupling. The free electrons' damping isn't calculated, but taken as 0.1 eV. The transitions between bands are smeared by 0.1 eV, and their lifetimes, which would smooth peaks and dips, are left out.", "A reflectance is a flat surface's at normal incidence, and the colour is that of its mirror reflection in daylight. They and ε are means over polarisations. The film is free-standing and has that mean ε, and the sunlight is AM1.5G. The sphere is far smaller than the wavelength, and a value for a range is a mean over photon energy.", "r²SCAN misplaces the f levels of La, so the transitions from or to them are unreliable.", "The lowest plasmon is taken as the first energy at which ε₁ rises through zero with an ε₂ under 2, or under 5 if that zero is sharp. The strongest peak of energy loss can lie far higher. Over 8 eV ε₁ often grazes zero, so the plasmon can be many eV wide, and another zero could have counted. Its energy hasn't been tested against measurement."], "structure": {"cell": {"a": 4.182, "b": 4.241, "c": 24.492}, "sites": [["La", "2a", 0, 0, 0], ["Y", "4j", 0.5, 0, 0.1466], ["Au", "4i", 0, 0, 0.2514], ["Zn", "4j", 0.5, 0, 0.404], ["Si", "4i", 0, 0, 0.451], ["Si", "4j", 0.5, 0, 0.3095]], "relaxed_in": "r²SCAN", "starting_structure": "a calculated one from the Open Quantum Materials Database"}, "values": {"unscreened_plasma_energy_of_free_electrons_eV": 3.83, "least_unscreened_plasma_energy_over_polarisations_eV": 3.7, "polarisation_of_plasmon_and_onset": "none, as they are those of the mean ε", "lowest_plasmon_eV": 14.57, "interband_onset_eV": null, "reflectance_percent": {"450 nm": 48, "550 nm": 48, "633 nm": 48, "650 nm": 48}, "permittivity_at_633_nm": {"ε1": 5.5, "ε2": 18}, "interband_ε2": {"0.5 eV": 38, "0.75 eV": 31, "1 eV": 24, "1.25 eV": 19, "1.5 eV": 17, "2 eV": 18, "3 eV": 15, "5 eV": 8.6}, "colour_CIELAB": {"L*": 75, "a*": 1, "b*": 0, "C*": 1}, "sunlight_absorbed_by_an_opaque_piece_percent": 48, "daylight_through_a_10_nm_film_percent": 26, "width_of_hyperbolic_range_eV": 0.0, "absorption_of_a_small_sphere_in_water_um2_per_um3": {"400 to 700 nm": 14, "700 to 1350 nm": 6.5}, "mean_interband_ε2_from_800_to_2500_nm": 25}, "ground_state": {"method": "r²SCAN", "program": "dft", "energy_above_hull_meV_per_atom": 86, "magnetic_order": "none"}, "notes_on_the_results": {"notes": ["The free electrons' plasma energy is 3.83 eV (3.8 along a, 4.0 along b and 3.7 along c). The mean ε₁ first rises through zero at 1.26 eV, but with an ε₂ of 19 that is too damped to count as a plasmon. The lowest zero that is sharp, or has little loss, is the plasmon at 14.57 eV.", "The mean ε₂ of the transitions between bands is already over 1 at 0.3 eV, the lowest energy that is looked at, so no onset is given. A clear window, in which it stays under 1 just above the plasmon, is looked for only where the plasmon lies under 5 eV.", "At 633 nm, depending on the polarisation, it reflects 49% along a, 46% along b and 49% along c, a contrast of 3 points.", "The absorption of a small sphere of it in water has no strong, clear peak between 0.5 and 5 eV, but rises to 59 μm² per μm³ by 5 eV. The sphere's plasmon needs ε₁ near −3.5 and a small ε₂.", "From 2.56 eV to 3.60 eV, ε₁ is negative for one polarisation and positive for another, and that is the widest of several such stretches. But to count as hyperbolic it has to be larger in size than ε₂ in both, and no such range is 0.05 eV wide. Within that stretch it comes nearest at 3.02 eV, where ε is −1.0 + 17i along a, 2.4 + 15i along b and −2.1 + 13i along c."]}, "run_times": {"this_property": ["r²SCAN single point with independent-particle optics (11 atoms, 288 k-points, 142 bands, k·p interpolation between the k-points): 3.0 min on 4 vCPUs (Intel Xeon)."]}}